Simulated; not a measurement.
{"formula": "MgSnO3", "space_group": "I4/mcm", "property": "electronic permittivity and Born charges", "method": {"name": "HSE06 perturbation theory, with the ions held, on the structure from r²SCAN", "program": "dft", "known_error": "In our tests of HSE06 on 19 crystals without moments, the electronic permittivity was typically 2% from the measured one, and at worst 35% too low."}, "notes": ["The indices and the reflectance, at normal incidence, hold well below the gap and above the vibrations, and the polarisability is by Clausius and Mossotti's relation. A single permittivity is a mean over directions, and the single index and the reflectance follow from the mean electronic permittivity. The principal indices are listed lowest first, and the birefringence is their spread.", "Tensors have x along a and y in the plane of a and b, and a Born tensor is that of the atom at its site's listed position, with a row for each direction of the field. An element's sites are numbered in the structure's order.", "The values leave out spin–orbit coupling.", "The remaining notes are on the crystal's structure and ground state.", "The gap of an oxide of Zn, Cd, In or tetravalent Sn in r²SCAN is often half the real one."], "caution": "Some of these results are doubtful; see the notes after them.", "values": {"electronic_permittivity": 3.64, "refractive_index": 1.91, "principal_refractive_indices": [1.901, 1.912, 1.912], "birefringence": 0.011, "reflectance_below_the_gap": 0.097, "electronic_polarisability_Å3_per_formula_unit": 6.58, "electronic_permittivity_tensor": [[3.65, 0, 0], [0, 3.65, 0], [0, 0, 3.61]], "born_charges_e": [{"site": "Mg", "mean": 2.4, "tensor": [[2.33, 0, 0], [0, 2.33, 0], [0, 0, 2.54]]}, {"site": "Sn", "mean": 4.1, "tensor": [[4.11, -0.35, 0], [0.35, 4.11, 0], [0, 0, 4.08]]}, {"site": "O1", "mean": -2.2, "tensor": [[-1.74, 0, 0], [0, -1.74, 0], [0, 0, -3.12]]}, {"site": "O2", "mean": -2.15, "tensor": [[-2.35, 0.54, 0], [0.54, -2.35, 0], [0, 0, -1.75]]}]}, "structure": {"cell": {"a": 5.491, "c": 7.815}, "sites": [["Mg", "4b", 0, 0.5, 0.25], ["Sn", "4c", 0, 0, 0], ["O", "4a", 0, 0, 0.25], ["O", "8h", 0.1615, 0.6615, 0]], "relaxed_in": "r²SCAN", "starting_structure": "a guess, made by putting other elements into another crystal's structure, and relaxing or resizing it with learned potentials"}, "ground_state": {"method": "r²SCAN", "program": "dft", "energy_above_hull_meV_per_atom": 369, "magnetic_order": "none"}, "notes_on_the_results": {"notes": ["The structure's stability wasn't tested in HSE06. In r²SCAN a vibration at Γ is imaginary, at 298i cm⁻¹.", "The remaining notes are on the crystal's structure and ground state.", "Another structure of this formula, one from the Materials Project in space group R-3, lies 360 meV per atom below the crystal."]}, "run_times": {"this_property": ["HSE06 single point (10 atoms, 75 k-points): 11 s on 16 vCPUs (AMD EPYC).", "HSE06 DFPT permittivity and Born charges with their ground state (10 atoms, 75 k-points, further k-points of its own for the field's response): 51 s on 16 vCPUs (AMD EPYC).", "Together these used 17 vCPU-minutes."]}}